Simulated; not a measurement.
{"formula": "ZrAu2", "space_group": "I4/mmm", "property": "relaxed structure and ground state", "method": {"name": "r²SCAN+rVV10", "program": "dft", "spin_orbit_shift_from": {"band gap": "r²SCAN+rVV10+SOC", "formation energy": "r²SCAN+rVV10+SOC"}, "in_general": "The crystal is relaxed with density functional theory in a plane-wave PAW code, using r²SCAN+rVV10, with spin. That is r²SCAN, a meta-GGA functional, with the nonlocal rVV10 term for dispersion forces. DFT starts from a learned potential's guess (PET-MAD or PET-OMat) where that lies near the starting structure, and from the starting structure too where the guess goes far. A few collinear magnetic orders are tried wherever a moment survives, and the relaxation keeps the starting symmetry unless such an order lowers it. All this is at 0 K, for perfectly ordered crystals, without zero-point energy, spin–orbit coupling or a Hubbard U."}, "values": {"volume_Å3_per_atom": 18.52, "density_g_per_cm3": 14.5, "formation_energy_eV_per_atom": -0.639, "cohesive_energy_eV_per_atom": 5.18, "band_gap_eV": 0.0, "formation_energy_with_spin_orbit_eV_per_atom": -0.669, "band_gap_with_spin_orbit_eV": 0.0, "magnetic_order": "antiferromagnetic", "net_spin_moment_μB_per_formula_unit": 0.0, "largest_atomic_spin_moment_μB": 0.21}, "structure": {"cell": {"a": 3.554, "c": 8.794}, "sites": [["Zr", "2a", 0, 0, 0], ["Au", "4e", 0, 0, 0.3315]], "relaxed_in": "r²SCAN+rVV10", "starting_structure": "a calculated one from the Materials Project", "before_relaxation": {"space_group": "I4/mmm", "cell": {"a": 3.57, "c": 8.831}, "sites": [["Zr", "2a", 0, 0, 0], ["Au", "4e", 0, 0, 0.3317]]}}, "notes_on_the_results": {"notes": ["Relaxed ZrAu₂: space group I4/mmm, 3 atoms in the primitive cell, 18.52 Å³ per atom, 14.50 g/cm³", "Neighbours: Zr has 10 Au at 2.92 Å and 4 Zr at 3.55 Å. Au has 5 Au (4 at 2.89 and 1 at 2.96 Å) and 5 Zr at 2.92 Å.", "Formation energy: −0.639 eV per atom, from ω-Zr (space group P6/mmm, lower in r²SCAN+rVV10 than its usual form) and fcc Au (space group Fm-3m).", "Magnetism: undecided, since the lowest states are too close to rank with confidence. The results here are for one of them, which is antiferromagnetic, with no net moment. Spins are parallel out to 5.03 Å, and opposed in all of the Zr–Zr pairs at 5.06 Å and in none at 7.11 Å. The spins form alternating (001) layers, 4.4 Å apart. The moments within atomic spheres, whose radii are about 0.4 of each atom's shortest bond and so grow with it, are Zr ±0.21 μB. DFT often gives a metal weak moments that the real one lacks, so these may not be real.", "This is the lowest state found from five collinear starts. On the structure relaxed from parallel spins, rougher runs with fewer k-points give the states these energies in meV per Zr, by the share of Zr–Zr pairs that are opposed: this order (none at 5.03 Å and all at 5.06 Å), −4.1; parallel, 0; no moments, +9.5. With the full k-points, and relaxed only where that promised a gain, this state lies 1.4 meV per Zr below parallel spins. Relaxing this order promised next to no gain, so its structure is the one to which the parallel start relaxed.", "Band gap (r²SCAN+rVV10): none, so it is a metal. The density of states at the Fermi level, averaged over about 0.1 eV, is 0.33 per eV per atom.", "In r²SCAN+rVV10 it is a metal with spin–orbit coupling and without it. The coupling lowers the density of states at the Fermi level by 0.01 per eV per atom, to 0.32.", "Spin moments in μB with the coupling (and without it, on the same k-mesh), given without their signs, and started from the ground state's own along c: Zr 0.19 (0.22). Orbital moments aren't counted.", "In r²SCAN+rVV10 the coupling lowers the formation energy by 0.030 eV per atom, to −0.669."]}, "run_times": {"this_calculation": ["r²SCAN+rVV10 single point, 6 runs: from 4 s (3 atoms, 147 k-points, spin-polarised) to 20 s (6 atoms, 288 k-points, spin-polarised, light settings) on 4 vCPUs (AMD EPYC), summing to 60 s.", "r²SCAN+rVV10 single point (6 atoms, 2,000 k-points, spin-polarised): 13 s on 16 vCPUs (Intel Xeon).", "r²SCAN+rVV10 relaxation (3 atoms, 600 k-points, spin-polarised, 6 steps): 11 s on 4 vCPUs (AMD EPYC).", "r²SCAN+rVV10 relaxation (3 atoms, 4,000 k-points, spin-polarised, 5 steps): 43 s on 16 vCPUs (Intel Xeon).", "r²SCAN+rVV10 single point with band energies (6 atoms, 2,000 k-points, bands at 205 k-points, spin-polarised): 33 s on 16 vCPUs (AMD EPYC).", "r²SCAN+rVV10 single point with density of states (6 atoms, 216 k-points, 1,728-point k-mesh for the density of states, spin-polarised): 15 s on 16 vCPUs (AMD EPYC).", "r²SCAN+rVV10+SOC single point with density of states (6 atoms, 216 k-points, 1,728-point k-mesh for the density of states): 57 s on 16 vCPUs (AMD EPYC).", "Together these used 48 vCPU-minutes."]}}